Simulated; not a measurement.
{"series": "Selective deposition: a molecule's loss from a layer of nPrCOOH [butanoic acid] on amorphous SiO₂ with 4.1 OH per nm², by each co-reactant", "what_changes": "the co-reactant", "about": "These values are gathered from the members' own records, and the series may have further members that aren't given here. A pair of members is compared in the methods that have both. The methods disagree on it if two put it in opposite orders, each by more than any stated margin, and it's otherwise too close to tell if one is within that margin. Signs are counted likewise. A percentage is null where the mean size is within the margin. Agreement between methods doesn't show that they're right.", "quantities": [{"quantity": "the energy of the fastest reaction's top, from the reactants, in eV", "methods_and_checks": ["Each member is the first loss from one small, full layer, of a molecule from its better-held half (or of the nearest pairs, for a disulfide). A molecule's going back as it came is left out of the losses by heat. Which sorts were searched depends on what lies near those molecules, such as a proton of the face's, so a difference between members may be their packings' doing. A lower path, or another reaction altogether, may exist. Plane-wave PAW DFT on slabs in the DFT code. Learned potentials proposed the structures, r²SCAN+rVV10 converged them, and any other method is a single point on those. Energies have no zero-point terms. The fastest of the searched reactions is taken for each member, by transition-state theory at 250 °C and 10 Pa, so its sort can change along the series. No rate can exceed the gas's collisions with a site. A star marks what is bound to the surface, and an amorphous face is one small patch, whose sites may not be typical. A product can fall back until its by-product leaves, or until a further step uses it up, which is assumed to take a second. An H atom that splits off an arriving molecule on a metal is assumed not to return. This method's transition states missed our check against measurements: r²SCAN+rVV10 put 18 of 19, mostly of small molecules on silicon and metals, lower against the gas than experiments do, and was off by 0.38 eV on average (76% of their mean size, or 3.7 decades in a rate at 250 °C), and rev-vdW-DF2 by 0.30 eV (59%). A second check judged r²SCAN+rVV10's mean errors by pass marks that we fixed beforehand. Its measurements are mostly of small molecules, and its desorptions mostly of weakly bound ones, near 200 K. The 55 free-energy barriers to desorption from metals were 22% off, mostly too high, which passes, but is no better than guessing one value for all (rev-vdW-DF2 was 30% off, mostly too low, and misses). Without Au and Ag r²SCAN+rVV10's error is 32%, which would miss. The 31 on bare oxides and graphite were 18% off, which passes (rev-vdW-DF2 was 29% off, and misses). The 20 prefactors of desorption were 1.5 decades off, mostly too high, which only just passes, but is no better than guessing one value for all. The 16 free-energy barriers to a first reaction on metals were 26% off, mostly too low, which misses (rev-vdW-DF2 was 26% off, mostly too low, and misses). The 14 free-energy barriers to a layer's decomposition on metals were 51% off, mostly too high, which misses, and is no better than guessing one value for all (rev-vdW-DF2 was 50% off, and misses). The worst was four times too high, in a perfect layer that left its fragments no free site, and 3 more layers gave no value. The 10 chances that a precursor reacts at a collision were 4.2 decades off, too high in 8, which misses, and is no better than guessing one value for all (rev-vdW-DF2 was 4.0 decades off, too high in 8, and misses). About half of those references are our estimates from the dose that saturates a face, whereas the calculation is for its best site. The 12 chances that H₂ or CH₄ reacts at a collision with a metal were 1.6 decades off, too high in 12, which passes (rev-vdW-DF2 was 1.0 decades off, too high in 10, and passes). The 43 full layers' densities were 27% off, which misses. On metals the outcome was right for 42 of 43 molecules that react on heating, and 18 of 27 that leave whole, which misses. Another 5 of its slowest cases hadn't ended. No rate was checked for a precursor of Mo, Ru or Hf, on a native oxide, or for any precursor on a layer. These are calculated steps on ideal slabs, and no forecast of whether or where a film grows, even where the methods agree. A rule that we built on such steps called 22 of 50 published cases of selective deposition rightly (44%), where always saying “no selectivity” gets 25."], "members": [{"member": "H₂ [hydrogen]", "note": "C₄H₇O₂* + H₂ → nPrCOOH + H*. Another proposed path, which might be lower, came to nothing in DFT. One of its bonds parts where no saddle was located, so its saddle is that of another stage. The layer is crowded, in that its weakest molecule gains 0.3 eV less than a lone one in r²SCAN+rVV10. Any one molecule's loss can relieve that, so a fast loss may only thin the layer.", "r²SCAN+rVV10": 1.39, "rev-vdW-DF2": 1.37, "optB88-vdW": 1.44, "HSE06-D3(BJ)": 1.39, "ωB97M-V": 1.56}, {"member": "H₂O [water]", "note": "C₄H₇O₂* + H₂O → nPrCOOH + OH*. A stretch of its way has no located saddle, and a higher one may lie there. The layer is crowded, in that its weakest molecule gains 0.3 eV less than a lone one in r²SCAN+rVV10. Any one molecule's loss can relieve that, so a fast loss may only thin the layer.", "r²SCAN+rVV10": 0.35, "rev-vdW-DF2": 0.39, "optB88-vdW": 0.35, "HSE06-D3(BJ)": 0.49, "ωB97M-V": 0.41}], "agreement": {"margin": 0.03, "all methods": {"on_each_member's_sign": {"agree": 2, "disagree": 0}, "on_each_pair's_order": {"agree": 1, "disagree": 0}}, "rev-vdW-DF2 against r²SCAN+rVV10": {"on_each_member's_sign": {"agree": 2, "disagree": 0}, "on_each_pair's_order": {"agree": 1, "disagree": 0}, "mean_difference": 0.01, "mean_absolute_difference_as_percent_of_the_mean_size": 3.4, "mean_absolute_difference_in_changes_between_members_as_percent_of_their_mean_size": 5.8}, "optB88-vdW against r²SCAN+rVV10": {"on_each_member's_sign": {"agree": 2, "disagree": 0}, "on_each_pair's_order": {"agree": 1, "disagree": 0}, "mean_difference": 0.025, "mean_absolute_difference_as_percent_of_the_mean_size": 2.9, "mean_absolute_difference_in_changes_between_members_as_percent_of_their_mean_size": 4.8}, "HSE06-D3(BJ) against r²SCAN+rVV10": {"on_each_member's_sign": {"agree": 2, "disagree": 0}, "on_each_pair's_order": {"agree": 1, "disagree": 0}, "mean_difference": 0.07, "mean_absolute_difference_as_percent_of_the_mean_size": 8.0, "mean_absolute_difference_in_changes_between_members_as_percent_of_their_mean_size": 13.5}, "ωB97M-V against r²SCAN+rVV10": {"on_each_member's_sign": {"agree": 2, "disagree": 0}, "on_each_pair's_order": {"agree": 1, "disagree": 0}, "mean_difference": 0.115, "mean_absolute_difference_as_percent_of_the_mean_size": 13.2, "mean_absolute_difference_in_changes_between_members_as_percent_of_their_mean_size": 10.6}}}, {"quantity": "the fastest reaction's barrier from the bound molecule, in eV", "methods_and_checks": ["Each member is the first loss from one small, full layer, of a molecule from its better-held half (or of the nearest pairs, for a disulfide). A molecule's going back as it came is left out of the losses by heat. Which sorts were searched depends on what lies near those molecules, such as a proton of the face's, so a difference between members may be their packings' doing. A lower path, or another reaction altogether, may exist. Plane-wave PAW DFT on slabs in the DFT code. Learned potentials proposed the structures, r²SCAN+rVV10 converged them, and any other method is a single point on those. Energies have no zero-point terms. The fastest of the searched reactions is taken for each member, by transition-state theory at 250 °C and 10 Pa, so its sort can change along the series. No rate can exceed the gas's collisions with a site. A star marks what is bound to the surface, and an amorphous face is one small patch, whose sites may not be typical. A product can fall back until its by-product leaves, or until a further step uses it up, which is assumed to take a second. An H atom that splits off an arriving molecule on a metal is assumed not to return. This method's transition states missed our check against measurements: r²SCAN+rVV10 put 18 of 19, mostly of small molecules on silicon and metals, lower against the gas than experiments do, and was off by 0.38 eV on average (76% of their mean size, or 3.7 decades in a rate at 250 °C), and rev-vdW-DF2 by 0.30 eV (59%). A second check judged r²SCAN+rVV10's mean errors by pass marks that we fixed beforehand. Its measurements are mostly of small molecules, and its desorptions mostly of weakly bound ones, near 200 K. The 55 free-energy barriers to desorption from metals were 22% off, mostly too high, which passes, but is no better than guessing one value for all (rev-vdW-DF2 was 30% off, mostly too low, and misses). Without Au and Ag r²SCAN+rVV10's error is 32%, which would miss. The 31 on bare oxides and graphite were 18% off, which passes (rev-vdW-DF2 was 29% off, and misses). The 20 prefactors of desorption were 1.5 decades off, mostly too high, which only just passes, but is no better than guessing one value for all. The 16 free-energy barriers to a first reaction on metals were 26% off, mostly too low, which misses (rev-vdW-DF2 was 26% off, mostly too low, and misses). The 14 free-energy barriers to a layer's decomposition on metals were 51% off, mostly too high, which misses, and is no better than guessing one value for all (rev-vdW-DF2 was 50% off, and misses). The worst was four times too high, in a perfect layer that left its fragments no free site, and 3 more layers gave no value. The 10 chances that a precursor reacts at a collision were 4.2 decades off, too high in 8, which misses, and is no better than guessing one value for all (rev-vdW-DF2 was 4.0 decades off, too high in 8, and misses). About half of those references are our estimates from the dose that saturates a face, whereas the calculation is for its best site. The 12 chances that H₂ or CH₄ reacts at a collision with a metal were 1.6 decades off, too high in 12, which passes (rev-vdW-DF2 was 1.0 decades off, too high in 10, and passes). The 43 full layers' densities were 27% off, which misses. On metals the outcome was right for 42 of 43 molecules that react on heating, and 18 of 27 that leave whole, which misses. Another 5 of its slowest cases hadn't ended. No rate was checked for a precursor of Mo, Ru or Hf, on a native oxide, or for any precursor on a layer. These are calculated steps on ideal slabs, and no forecast of whether or where a film grows, even where the methods agree. A rule that we built on such steps called 22 of 50 published cases of selective deposition rightly (44%), where always saying “no selectivity” gets 25."], "members": [{"member": "H₂ [hydrogen]", "note": "C₄H₇O₂* + H₂ → nPrCOOH + H*. Another proposed path, which might be lower, came to nothing in DFT. One of its bonds parts where no saddle was located, so its saddle is that of another stage. The layer is crowded, in that its weakest molecule gains 0.3 eV less than a lone one in r²SCAN+rVV10. Any one molecule's loss can relieve that, so a fast loss may only thin the layer.", "r²SCAN+rVV10": 1.48, "rev-vdW-DF2": 1.49, "optB88-vdW": 1.61, "HSE06-D3(BJ)": 1.51, "ωB97M-V": 1.69}, {"member": "H₂O [water]", "note": "C₄H₇O₂* + H₂O → nPrCOOH + OH*. A stretch of its way has no located saddle, and a higher one may lie there. The layer is crowded, in that its weakest molecule gains 0.3 eV less than a lone one in r²SCAN+rVV10. Any one molecule's loss can relieve that, so a fast loss may only thin the layer.", "r²SCAN+rVV10": 0.91, "rev-vdW-DF2": 0.85, "optB88-vdW": 0.85, "HSE06-D3(BJ)": 0.94, "ωB97M-V": 0.92}], "agreement": {"margin": 0.03, "all methods": {"on_each_member's_sign": {"agree": 2, "disagree": 0}, "on_each_pair's_order": {"agree": 1, "disagree": 0}}, "rev-vdW-DF2 against r²SCAN+rVV10": {"on_each_member's_sign": {"agree": 2, "disagree": 0}, "on_each_pair's_order": {"agree": 1, "disagree": 0}, "mean_difference": -0.025, "mean_absolute_difference_as_percent_of_the_mean_size": 2.9, "mean_absolute_difference_in_changes_between_members_as_percent_of_their_mean_size": 12.3}, "optB88-vdW against r²SCAN+rVV10": {"on_each_member's_sign": {"agree": 2, "disagree": 0}, "on_each_pair's_order": {"agree": 1, "disagree": 0}, "mean_difference": 0.035, "mean_absolute_difference_as_percent_of_the_mean_size": 7.9, "mean_absolute_difference_in_changes_between_members_as_percent_of_their_mean_size": 33.3}, "HSE06-D3(BJ) against r²SCAN+rVV10": {"on_each_member's_sign": {"agree": 2, "disagree": 0}, "on_each_pair's_order": {"agree": 1, "disagree": 0}, "mean_difference": 0.03, "mean_absolute_difference_as_percent_of_the_mean_size": 2.5, "mean_absolute_difference_in_changes_between_members_as_percent_of_their_mean_size": 0.0}, "ωB97M-V against r²SCAN+rVV10": {"on_each_member's_sign": {"agree": 2, "disagree": 0}, "on_each_pair's_order": {"agree": 1, "disagree": 0}, "mean_difference": 0.11, "mean_absolute_difference_as_percent_of_the_mean_size": 9.2, "mean_absolute_difference_in_changes_between_members_as_percent_of_their_mean_size": 35.1}}}, {"quantity": "the fastest reaction's effective free-energy barrier G at 250 °C and 10 Pa, in eV, such that its rate for a site is (kT/h) exp(−G/kT)", "methods_and_checks": ["Each member is the first loss from one small, full layer, of a molecule from its better-held half (or of the nearest pairs, for a disulfide). A molecule's going back as it came is left out of the losses by heat. Which sorts were searched depends on what lies near those molecules, such as a proton of the face's, so a difference between members may be their packings' doing. A lower path, or another reaction altogether, may exist. Plane-wave PAW DFT on slabs in the DFT code. Learned potentials proposed the structures, r²SCAN+rVV10 converged them, and any other method is a single point on those. Energies have no zero-point terms. The fastest of the searched reactions is taken for each member, by transition-state theory at 250 °C and 10 Pa, so its sort can change along the series. No rate can exceed the gas's collisions with a site. A star marks what is bound to the surface, and an amorphous face is one small patch, whose sites may not be typical. A product can fall back until its by-product leaves, or until a further step uses it up, which is assumed to take a second. An H atom that splits off an arriving molecule on a metal is assumed not to return. This method's transition states missed our check against measurements: r²SCAN+rVV10 put 18 of 19, mostly of small molecules on silicon and metals, lower against the gas than experiments do, and was off by 0.38 eV on average (76% of their mean size, or 3.7 decades in a rate at 250 °C), and rev-vdW-DF2 by 0.30 eV (59%). A second check judged r²SCAN+rVV10's mean errors by pass marks that we fixed beforehand. Its measurements are mostly of small molecules, and its desorptions mostly of weakly bound ones, near 200 K. The 55 free-energy barriers to desorption from metals were 22% off, mostly too high, which passes, but is no better than guessing one value for all (rev-vdW-DF2 was 30% off, mostly too low, and misses). Without Au and Ag r²SCAN+rVV10's error is 32%, which would miss. The 31 on bare oxides and graphite were 18% off, which passes (rev-vdW-DF2 was 29% off, and misses). The 20 prefactors of desorption were 1.5 decades off, mostly too high, which only just passes, but is no better than guessing one value for all. The 16 free-energy barriers to a first reaction on metals were 26% off, mostly too low, which misses (rev-vdW-DF2 was 26% off, mostly too low, and misses). The 14 free-energy barriers to a layer's decomposition on metals were 51% off, mostly too high, which misses, and is no better than guessing one value for all (rev-vdW-DF2 was 50% off, and misses). The worst was four times too high, in a perfect layer that left its fragments no free site, and 3 more layers gave no value. The 10 chances that a precursor reacts at a collision were 4.2 decades off, too high in 8, which misses, and is no better than guessing one value for all (rev-vdW-DF2 was 4.0 decades off, too high in 8, and misses). About half of those references are our estimates from the dose that saturates a face, whereas the calculation is for its best site. The 12 chances that H₂ or CH₄ reacts at a collision with a metal were 1.6 decades off, too high in 12, which passes (rev-vdW-DF2 was 1.0 decades off, too high in 10, and passes). The 43 full layers' densities were 27% off, which misses. On metals the outcome was right for 42 of 43 molecules that react on heating, and 18 of 27 that leave whole, which misses. Another 5 of its slowest cases hadn't ended. No rate was checked for a precursor of Mo, Ru or Hf, on a native oxide, or for any precursor on a layer. These are calculated steps on ideal slabs, and no forecast of whether or where a film grows, even where the methods agree. A rule that we built on such steps called 22 of 50 published cases of selective deposition rightly (44%), where always saying “no selectivity” gets 25."], "members": [{"member": "H₂ [hydrogen]", "note": "C₄H₇O₂* + H₂ → nPrCOOH + H*. Another proposed path, which might be lower, came to nothing in DFT. One of its bonds parts where no saddle was located, so its saddle is that of another stage. In r²SCAN+rVV10 that rate is 10^-12.1 s⁻¹. The layer is crowded, in that its weakest molecule gains 0.3 eV less than a lone one in r²SCAN+rVV10. Any one molecule's loss can relieve that, so a fast loss may only thin the layer.", "r²SCAN+rVV10": 2.61, "rev-vdW-DF2": 2.6, "optB88-vdW": 2.67, "HSE06-D3(BJ)": 2.61, "ωB97M-V": 2.78}, {"member": "H₂O [water]", "note": "C₄H₇O₂* + H₂O → nPrCOOH + OH*. A stretch of its way has no located saddle, and a higher one may lie there. In r²SCAN+rVV10 that rate is 10^-3.8 s⁻¹. The layer is crowded, in that its weakest molecule gains 0.3 eV less than a lone one in r²SCAN+rVV10. Any one molecule's loss can relieve that, so a fast loss may only thin the layer.", "r²SCAN+rVV10": 1.75, "rev-vdW-DF2": 1.79, "optB88-vdW": 1.75, "HSE06-D3(BJ)": 1.89, "ωB97M-V": 1.82}], "agreement": {"margin": 0.05, "all methods": {"on_each_member's_sign": {"agree": 2, "disagree": 0}, "on_each_pair's_order": {"agree": 1, "disagree": 0}}, "rev-vdW-DF2 against r²SCAN+rVV10": {"on_each_member's_sign": {"agree": 2, "disagree": 0}, "on_each_pair's_order": {"agree": 1, "disagree": 0}, "mean_difference": 0.015, "mean_absolute_difference_as_percent_of_the_mean_size": 1.1, "mean_absolute_difference_in_changes_between_members_as_percent_of_their_mean_size": 5.8}, "optB88-vdW against r²SCAN+rVV10": {"on_each_member's_sign": {"agree": 2, "disagree": 0}, "on_each_pair's_order": {"agree": 1, "disagree": 0}, "mean_difference": 0.03, "mean_absolute_difference_as_percent_of_the_mean_size": 1.4, "mean_absolute_difference_in_changes_between_members_as_percent_of_their_mean_size": 7.0}, "HSE06-D3(BJ) against r²SCAN+rVV10": {"on_each_member's_sign": {"agree": 2, "disagree": 0}, "on_each_pair's_order": {"agree": 1, "disagree": 0}, "mean_difference": 0.07, "mean_absolute_difference_as_percent_of_the_mean_size": 3.2, "mean_absolute_difference_in_changes_between_members_as_percent_of_their_mean_size": 16.3}, "ωB97M-V against r²SCAN+rVV10": {"on_each_member's_sign": {"agree": 2, "disagree": 0}, "on_each_pair's_order": {"agree": 1, "disagree": 0}, "mean_difference": 0.12, "mean_absolute_difference_as_percent_of_the_mean_size": 5.5, "mean_absolute_difference_in_changes_between_members_as_percent_of_their_mean_size": 11.6}}}]}